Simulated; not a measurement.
{"formula": "Ho3Ir", "space_group": "Pnma", "property": "Bader charges", "method": {"name": "r²SCAN, with Bader's analysis of the density", "program": "our DFT code", "known_error": "In our tests on ten compounds of lanthanides with 4f in the core, our DFT code's charge on the lanthanide was 0.03 to 0.08 e higher than VASP's, and no other element's differed by more."}, "notes": ["Sites are numbered by element in the order of the structure's list, and are given only where an element's atoms differ by 0.05 e or more.", "A Bader charge is not an oxidation state: in a salt it's usually smaller, and in an alloy it also counts how the atoms share the space.", "Our own script averages the atoms' charges, and gives any maximum of the density on a bond between two like atoms of a non-metal or metalloid to those atoms.", "Electrons between the atoms, as in an electride, count as an atom's unless the density has a maximum there.", "The values leave out spin–orbit coupling.", "The remaining notes are on the crystal's structure and ground state.", "Ho is calculated as trivalent, with its 4f electrons held in the core, so their moment and levels are left out. Its PAW file is pslibrary's, regenerated with an added f projector that was set by agreement with VASP.", "The ground state's values with spin–orbit coupling are our DFT code's without it, plus the changes that VASP finds in r²SCAN, since our DFT code can't add it with our PAW files that hold 4f electrons in the core."], "values": {"mean_charges_e": {"Ho": 0.97, "Ir": -2.9}, "charges_of_unlike_sites_e": {"Ho1": 0.88, "Ho2": 1.01}, "mean_basin_volumes_Å3": {"Ho": 22.6, "Ir": 36.3}}, "structure": {"cell": {"a": 7.161, "b": 9.101, "c": 6.386}, "sites": [["Ho", "4c", 0.0364, 0.25, 0.1264], ["Ho", "8d", 0.1753, 0.0625, 0.6771], ["Ir", "4c", 0.3868, 0.25, 0.9616]], "relaxed_in": "r²SCAN", "starting_structure": "a calculated one from the Materials Project"}, "ground_state": {"method": "r²SCAN", "program": "our DFT code", "energy_above_hull_meV_per_atom": 0, "magnetic_order_without_4f_moments": "none"}, "run_times": {"this_property": ["Our DFT code, r²SCAN single point with Bader charges (16 atoms, 240 k-points): 29 s on 16 vCPUs (AMD EPYC)."]}}